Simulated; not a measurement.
{"property": "core-level binding energies and their shifts (XPS)", "surface": "bare Cu(111)", "species": "What this step leaves on the surface.", "step": "Dissociative adsorption, on bare Cu(111): WCl₅ dissociates at its bond to Cl", "equation": "WCl₅ → WCl₄* + Cl*", "notation": "A star marks what is bound to the surface.", "molecules": ["WCl₅, tungsten pentachloride"], "structure_from": "r²SCAN+rVV10 in our DFT code relaxed it, after a search with a learned potential. In that functional the step's energy is -3.12 eV, where a negative one is downhill. That doesn't show that the step occurs, and the product may have lower forms.", "series": ["Core levels after a step on several surfaces: WCl₅ dissociates at its bond to Cl, changing the surface", "Core levels after a step on bare Cu(111): MCl₅ dissociates at its bond to Cl, changing the central atom M", "Core levels after a step on bare Cu(111): WCl₅ loses one Cl after another, the first as it arrives from the gas, changing the number of ligands already lost"], "slab": "The slab was cut from the bulk crystal, with 4 atomic layers. The lowest 2 are held at the bulk's places. Here its cell has 64 Cu, W and 5 Cl in all, on 0.88 nm², which makes 1.14 of the added species per nm².", "definition": "A binding energy is the energy that takes one electron out of that atom's core shell, with the other electrons relaxed and the nuclei held, as in the main line of an X-ray photoelectron spectrum (XPS). It counts from the Fermi level. For a shift from a gas, the clean face's work function is added. A shift is this line less the other, so that a positive one is a higher binding energy. Its initial-state part is the change in the depth of the shell's Kohn–Sham level without a hole, and its final-state part is the rest, which is negative where the hole is better screened. Satellites, multiplets and vibrations are left out.", "method": "Plane-wave PAW DFT in VASP 6.6.1, in r²SCAN, RPBE and PBEsol, all on that one structure, with a cutoff of 450 eV, real-space projectors, Gaussian smearing of 0.15 eV, a shifted 4×4 mesh, and the Coulomb kernel cut off across the vacuum. The PAW files are Cu, W_sv_GW and Cl_GW. Each energy is the difference of two self-consistent total energies, with and without the hole (ΔSCF). The hole is spherical and has no spin, and the rest of the core is frozen. The runs are spin-polarised, with a free moment. The electron goes to the Fermi level. Our own classical correction, for a charge and its mirror image with the calculated dipole, takes out the repulsion of the hole's periodic images. Where a run lost the species' moment, it was started again with a moment held at first and then freed, and the lower state is used, unless that start failed or strongly magnetised the slab. Charges are Bader's, from critic2, and count the hole's own. They're only a rough guide to a shift, since a hole makes its atom's basin swell, and the border between two atoms of one element moves easily. So a species' gain of Bader electrons overstates what the hole draws from the slab, most of all where its atom is bonded to the surface. A bond here is a distance within about 0.4 Å of the sum of two covalent radii.", "scale": "The calculation gives only differences, so each functional is made to match one measured line of each element, which no shift depends on: W 4f7/2 at 31.4 eV from the Fermi level in tungsten (as given by the X-Ray Data Booklet); Cl 2p3/2 at 207.39 eV in HCl gas (as given by Beach, 1985); Cu 2p3/2 at 932.7 eV from the Fermi level in copper (as given by the X-Ray Data Booklet).", "known_errors": "Our lab check was on faces of metals, clean and with atoms or small molecules. r²SCAN missed 19 measured shifts of the substrate's own top atoms by 0.07 eV on average, or 20% of their mean size (RPBE by 0.06 eV and PBEsol by 0.06 eV), and by 0.1 at most, and had the right sign in 15 of the 15 of 0.2 eV or more. It missed 34 binding energies by 0.20 eV on average, or 0.05% (RPBE by 0.26 eV and PBEsol by 0.27 eV), and by 0.7 at most. In a change of those from one species or surface to another it missed by 0.29 eV, or 23% of the changes' mean size. That met our own marks. It had no case like this one, with such a species on this sort of substrate, so these values' errors may be larger. A transition metal's own line in a compound is less sure: r²SCAN missed 6 measured shifts of Ti, Cr, Fe and Co between gases by 0.45 eV on average, or 18% (HSE06 by 0.30 eV). The scale of W is set in a metallic crystal, and carries over to other materials less well. On such scales r²SCAN's binding energies of gases were off from measurements by -0.1 to +0.1 eV for Sn, -1.2 to -0.3 eV for Ti, -1.1 to -0.3 eV for Cr, +0.3 to +0.4 eV for Fe and +0.2 to +0.9 eV for Co (at most 0.3%), and no other element was tested. A distance between such a line and another element's has that error too, and shifts between like compounds should be surer. On the molecules by which we chose the PAW files, r²SCAN's shifts differed on average from those of all-electron PySCF, whose whole core relaxes, by 0.07 eV for W (1%; 4 molecules; 0.03 eV in the final-state part alone), 0.09 eV for Cl (3%; 7 molecules; 0.03 eV in the final-state part alone) and 0.09 eV for Cu (16%; 3 molecules; 0.10 eV in the final-state part alone). In tests on Al, Cu or Ru, a line moved by 0.02 eV on average and 0.07 at most with the holes twice as far apart, at the same coverage (6 holes, in PBEsol); by 0.01 eV on average and 0.02 at most with a finer k-mesh (6 holes, in PBEsol); by 0.04 eV on average and 0.14 at most with a cutoff of 600 eV and exact projectors (6 holes, in r²SCAN). At the top of a tall species the holes' distance moved one by 0.11 eV. No thicker slab of a metal was tested. No shift of a surface species from a free molecule was checked against measurements, and such a one also has the error of the face's vacuum level. The lines are for this coverage, and include the field of the species in the other cells. In three PBEsol tests outside metals, a quarter of the coverage moved a line by 0.14 to 0.37 eV, or 14 to 27% of the species' change to the vacuum level. A line also depends on its structure: bonds 0.02 Å shorter moved one molecule's Hf 4f by 0.22 eV.", "substrate": {"about": "Its own lines are of a hole in a supercell of 64 atoms of the bulk crystal, at the slab's calculated lattice. The scales' crystals have lattices of their own, so even a pure metal's line can differ a little from the one that sets its scale.", "binding_energy_eV": {"Cu 2p3/2": {"r²SCAN": 932.8, "RPBE": 932.81, "PBEsol": 932.81}}, "clean_face's_work_function_eV": {"r²SCAN": 4.85, "RPBE": 4.61, "PBEsol": 4.92}, "work_function_with_the_species_in_r²SCAN_eV": 5.15}, "lines": [{"line": "W 4f7/2", "atom": "W1", "which_is": "W in Cl4W, bonded to 4 Cl, and to 4 Cu of the surface", "atoms_like_it_with_itself": 1, "bond_lengths_ang": {"Cl": [2.37, 2.38, 2.4, 2.41], "surface Cu": [2.31, 3.0, 3.05, 3.21]}, "height_over_the_clean_face's_outermost_heavy_atom_ang": 2.0, "doubt": "The atom has a moment, so its measured line is split by the hole's spin, and this is only about the mean of those parts.", "binding_energy_eV": {"r²SCAN": 31.73, "RPBE": 31.77, "PBEsol": 31.8}, "shifts": [{"from": "free WF6's W bonded to 6 F", "eV": {"r²SCAN": -9.29, "RPBE": -8.8, "PBEsol": -8.46}, "initial-state_part_in_r²SCAN_eV": -4.92, "final-state_part_in_r²SCAN_eV": -4.37}], "in_r²SCAN": {"bader_charge_without_and_with_the_hole_e": [1.45, 1.1], "species'_gain_of_bader_electrons_with_the_hole": 1.16, "moment_without_and_with_the_hole_muB": [1.48, 1.8], "correction_for_the_hole's_images_already_included_eV": 0.0}}, {"line": "Cl 2p3/2", "atom": "Cl2", "which_is": "Cl, bonded to 3 Cu of the surface", "atoms_like_it_with_itself": 1, "bond_lengths_ang": {"surface Cu": [2.33, 2.35, 2.39]}, "height_over_the_clean_face's_outermost_heavy_atom_ang": 1.9, "binding_energy_eV": {"r²SCAN": 198.27, "RPBE": 198.34, "PBEsol": 198.37}, "shifts": [{"from": "free HCl's Cl bonded to H", "eV": {"r²SCAN": -4.27, "RPBE": -4.44, "PBEsol": -4.1}, "initial-state_part_in_r²SCAN_eV": 0.07, "final-state_part_in_r²SCAN_eV": -4.34}], "in_r²SCAN": {"bader_charge_without_and_with_the_hole_e": [-0.52, -0.01], "species'_gain_of_bader_electrons_with_the_hole": 0.6, "correction_for_the_hole's_images_already_included_eV": -0.01}}, {"line": "Cl 2p3/2", "atom": "Cl3", "which_is": "Cl in Cl4W, bonded to W, and to 2 Cu of the surface", "atoms_like_it_with_itself": 1, "bond_lengths_ang": {"W": [2.41], "surface Cu": [2.52, 2.66]}, "height_over_the_clean_face's_outermost_heavy_atom_ang": 2.3, "binding_energy_eV": {"r²SCAN": 198.54, "RPBE": 198.62, "PBEsol": 198.66}, "shifts": [{"from": "free HCl's Cl bonded to H", "eV": {"r²SCAN": -4.0, "RPBE": -4.16, "PBEsol": -3.81}, "initial-state_part_in_r²SCAN_eV": 0.26, "final-state_part_in_r²SCAN_eV": -4.26}], "in_r²SCAN": {"bader_charge_without_and_with_the_hole_e": [-0.56, -0.04], "species'_gain_of_bader_electrons_with_the_hole": 0.7, "correction_for_the_hole's_images_already_included_eV": -0.01}}, {"line": "Cl 2p3/2", "atom": "Cl4", "which_is": "Cl in Cl4W, bonded to W, and to Cu of the surface", "atoms_like_it_with_itself": 3, "bond_lengths_ang": {"W": [2.38], "surface Cu": [2.4]}, "height_over_the_clean_face's_outermost_heavy_atom_ang": 2.5, "binding_energy_eV": {"r²SCAN": 198.42, "RPBE": 198.52, "PBEsol": 198.55}, "shifts": [{"from": "free HCl's Cl bonded to H", "eV": {"r²SCAN": -4.12, "RPBE": -4.26, "PBEsol": -3.91}, "initial-state_part_in_r²SCAN_eV": 0.06, "final-state_part_in_r²SCAN_eV": -4.18}], "in_r²SCAN": {"bader_charge_without_and_with_the_hole_e": [-0.55, -0.02], "species'_gain_of_bader_electrons_with_the_hole": 0.73, "range_of_the_like_atoms'_initial-state_shifts_from_this_one_eV": [-0.03, 0.06], "correction_for_the_hole's_images_already_included_eV": -0.02}}, {"line": "Cu 2p3/2", "atom": "Cu5", "which_is": "surface Cu bonded to 9 Cu, and to Cl and W of the species", "atoms_like_it_with_itself": 3, "bond_lengths_ang": {"Cu": "2.47 to 2.64", "species Cl": [2.44], "species W": [3.05]}, "height_over_the_clean_face's_outermost_heavy_atom_ang": 0.1, "binding_energy_eV": {"r²SCAN": 932.59, "RPBE": 932.59, "PBEsol": 932.61}, "shifts": [{"from": "the substrate's own line", "eV": {"r²SCAN": -0.21, "RPBE": -0.22, "PBEsol": -0.2}, "initial-state_part_in_r²SCAN_eV": -0.32, "final-state_part_in_r²SCAN_eV": 0.11}], "in_r²SCAN": {"bader_charge_without_and_with_the_hole_e": [0.13, 0.64], "range_of_the_like_atoms'_initial-state_shifts_from_this_one_eV": [-0.13, 0.08], "correction_for_the_hole's_images_already_included_eV": 0.0}}, {"line": "Cu 2p3/2", "atom": "Cu6", "which_is": "surface Cu bonded to 9 Cu, and to Cl of the species", "atoms_like_it_with_itself": 5, "bond_lengths_ang": {"Cu": "2.44 to 2.59", "species Cl": [2.33]}, "height_over_the_clean_face's_outermost_heavy_atom_ang": 0.0, "binding_energy_eV": {"r²SCAN": 932.6, "RPBE": 932.6, "PBEsol": 932.6}, "shifts": [{"from": "the substrate's own line", "eV": {"r²SCAN": -0.21, "RPBE": -0.21, "PBEsol": -0.21}, "initial-state_part_in_r²SCAN_eV": -0.39, "final-state_part_in_r²SCAN_eV": 0.18}], "in_r²SCAN": {"bader_charge_without_and_with_the_hole_e": [0.14, 0.64], "range_of_the_like_atoms'_initial-state_shifts_from_this_one_eV": [-0.03, 0.05], "correction_for_the_hole's_images_already_included_eV": 0.0}}, {"line": "Cu 2p3/2", "atom": "Cu7", "which_is": "surface Cu bonded to 9 Cu, and to W of the species", "atoms_like_it_with_itself": 1, "bond_lengths_ang": {"Cu": "2.34 to 2.57", "species W": [2.31]}, "height_over_the_clean_face's_outermost_heavy_atom_ang": -0.3, "binding_energy_eV": {"r²SCAN": 933.19, "RPBE": 933.19, "PBEsol": 933.17}, "shifts": [{"from": "the substrate's own line", "eV": {"r²SCAN": 0.39, "RPBE": 0.38, "PBEsol": 0.36}, "initial-state_part_in_r²SCAN_eV": 0.77, "final-state_part_in_r²SCAN_eV": -0.38}], "in_r²SCAN": {"bader_charge_without_and_with_the_hole_e": [-0.26, 0.23], "correction_for_the_hole's_images_already_included_eV": 0.0}}], "agreement_of_the_functionals": {"shifts_whose_sign_they_agree_on": 7, "shifts_whose_sign_they_disagree_on": 0, "their_mean_span": "0.27 eV, or 9% of the shifts' mean size"}, "clean_face's_top_atoms'_binding_energies_in_r²SCAN_eV": ["Cu bonded to 9 Cu, 0.0 Å deep: 932.48", "Cu bonded to 12 Cu, 2.0 Å deep: 932.77"], "structure": {"about": "In Å, with z along the outward normal. The atoms with lines are numbered, and the rest of the species and the slab's nearest atoms follow.", "cell_ang": [[10.07, 0.0, 0.0], [-5.035, 8.721, 0.0], [0.0, 0.0, 19.0]], "atoms": ["W1 0.00 0.00 0.00", "Cl2 5.07 -3.15 -0.14", "Cl3 1.92 -1.42 0.29", "Cl4 1.40 1.85 0.53", "Cu5 -1.32 1.98 -1.90", "Cu6 5.02 -4.58 -1.97", "Cu7 -0.02 -0.16 -2.31", "Cl -1.87 1.44 0.41", "Cl -1.35 -1.88 0.54", "Cu -0.01 -1.68 -4.09", "Cu -1.31 0.57 -4.13", "Cu 1.29 0.57 -4.11", "Cu 6.31 -2.34 -1.97", "Cu 3.76 -2.36 -1.98", "Cu 1.26 1.97 -1.87", "Cu 5.02 -6.01 -3.96", "Cu -1.26 -2.32 -1.86", "Cu -2.55 -0.15 -2.02", "Cu -3.83 2.02 -2.02", "Cu 1.24 -2.36 -1.95", "Cu 3.77 -3.82 -4.04", "Cu -2.56 4.17 -2.05", "Cu 6.27 -3.82 -4.04", "Cu 7.57 -4.54 -2.04", "Cu -2.52 2.72 -4.04", "Cu 2.51 -0.18 -1.98", "Cu 7.54 -1.65 -4.00", "Cu 2.52 -1.64 -4.02", "Cu -6.30 2.01 -2.02", "Cu 7.52 -5.99 -4.03", "Cu -5.05 -0.15 -2.05", "Cu -3.79 0.55 -4.06"]}, "run_times": ["the ground state of a slab in VASP, in PBEsol and then RPBE and then r²SCAN (70 atoms): 6,772 s on 16 vCPUs (Intel Xeon).", "the ground state of a slab in VASP, in r²SCAN and then RPBE and then PBEsol (70 atoms): 2,843 s on 16 vCPUs (AMD EPYC).", "a core hole of a slab in VASP, in PBEsol and then RPBE and then r²SCAN, 7 runs (70 atoms): 4,335 to 16,023 s each on 16 vCPUs (AMD EPYC, Intel Xeon)."]}